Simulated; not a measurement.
{"formula": "TiC", "space_group": "Fm-3m", "property": "a structure, formation energy and energy above competing phases from up to four learned potentials", "method": {"name": "a look by learned potentials, starting from the crystal as relaxed in r²SCAN", "program": "UPET 0.3.1; MACE 0.3.16; ASE 3.30", "run_in": "the learned potential PET-MAD", "as_run": ["Learned potentials relaxed the crystal again, with its symmetry kept, so the structure and all values here come from their relaxations and not from DFT's. They give no moments and no gap. This is PET-MAD's structure."], "in_general": "Up to four learned potentials, and not DFT, relax the crystal, its elements and its likeliest competing phases: PET-MAD 1.6 and PET-OMATPES, which learned r²SCAN, and PET-OMat and MACE-MPA-0, which learned PBE. The first that suits it gives the values. None has dispersion or tells magnetic orders apart. For nine in ten dense, nonmagnetic crystals, volume was within 1% of r²SCAN's, and energy above competing phases within 25 meV per atom. ASE relaxes each structure, and our own scripts compare their energies. A gas is taken as a solid, with a fixed correction to r²SCAN's gas in the potentials that learned that functional."}, "notes": ["potential | learned from | space group | volume (Å³ per atom) | formation energy (eV per atom) | height above the lowest mixture (meV per atom)", "Fixed settings of the potentials' relaxations of a crystal and its competing phases, unless a run says otherwise: BFGS moves the atoms and the cell together, in steps of up to 0.15 Å, until the forces are under 0.003 eV/Å or ten energies in a row lie within 0.04 meV per atom. It stops after 300 steps, or fewer in a cell of over 20 atoms, and has then settled only if its energy moved by under 2 meV per atom in the last fifth of those steps."], "values": {"volume_in_a_learned_potential_at_its_own_relaxed_structure_in_Å³_per_atom": 10.25, "formation_energy_in_a_learned_potential_at_its_own_relaxed_structures_in_eV_per_atom": -0.999, "energy_above_competing_phases_in_a_learned_potential_at_its_own_relaxed_structures_in_meV_per_atom": -35}, "structure": {"cell": {"a": 4.328}, "sites": [["Ti", "4a", 0, 0, 0], ["C", "4b", 0.5, 0.5, 0.5]], "relaxed_in": "r²SCAN", "starting_structure": "a measured one from the Crystallography Open Database"}, "notes_on_the_results": {"notes": ["Learned potentials relaxed the crystal again, with its symmetry kept, so the structure and all values here come from their relaxations and not from DFT's. They give no moments and no gap. This is PET-MAD's structure.", "Relaxed TiC: space group Fm-3m, 2 atoms in the primitive cell, 10.25 Å³ per atom, 4.85 g/cm³", "{\"group\": \"Fm-3m\", \"cell\": {\"a\": 4.345}, \"sites\": [[\"Ti\", \"4a\", 0, 0, 0], [\"C\", \"4b\", 0.5, 0.5, 0.5]]}", "Neighbours: Ti has 6 C at 2.17 Å and 12 Ti at 3.07 Å [TiC₆ octahedron]. C has 6 Ti at 2.17 Å.", "PET-MAD | r²SCAN | Fm-3m | 10.25 | −0.999 | −35", "PET-OMATPES | r²SCAN | Fm-3m | 10.16 | −0.979 | −40", "PET-OMat | PBE | Fm-3m | 10.20 | −0.814 | −23", "MACE-MPA-0 | PBE | Fm-3m | 10.17 | −0.805 | −24", "Each potential's energies are on its own scale. It relaxed the elements too, and the listed phases that were likeliest to compete: 2 compounds of other formulas. In PET-MAD the energy above these competing phases is −35 meV per atom, which is the height above the mixture.", "In each potential, the lowest mixture is 95% Ti₁₀C₉ (structure by analogy, space group C2/c) and 5% elemental C (space group P6_3/mmc), by atoms.", "Relaxing the crystal took 2 steps in PET-MAD, 2 steps in PET-OMATPES (from PET-MAD's result), 2 steps in PET-OMat and 2 steps in MACE-MPA-0."]}, "run_times": {"this_calculation": ["The learned potentials MACE-MPA-0, PET-MAD, PET-OMat and PET-OMATPES, relaxation in each, 7 runs: from 23 s (2 atoms) to 45 s (38 atoms) on 4 vCPUs (AMD EPYC), summing to 3.7 min."]}}